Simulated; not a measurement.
{"formula": "Sc2CoPdC", "space_group": "P4/mmm", "property": "optical response and colour of a metal", "method": {"name": "r²SCAN", "program": "dft", "known_error": "In our tests on 21 metals, its reflectance near 633 nm missed the measured one by 4 percentage points in the median, but by 19 to 28 in copper, TiN and AuAl₂, and in an earlier test by 38 in VN."}, "notes": ["The spectrum is that of independent particles, without local fields or spin–orbit coupling. The free electrons' damping isn't calculated, but taken as 0.1 eV. The transitions between bands are smeared by 0.1 eV, and their lifetimes, which would smooth peaks and dips, are left out.", "A reflectance is a flat surface's at normal incidence, and the colour is that of its mirror reflection in daylight. They and ε are means over polarisations. The film is free-standing and has that mean ε, and the sunlight is AM1.5G. The sphere is far smaller than the wavelength, and a value for a range is a mean over photon energy. The dip is the lowest clear local minimum from 390 to 750 nm, and its place is only rough.", "These are the figures of the magnetic order that is given, and can change much with that order. The plasma energy and colour can be far off if the moments are false.", "The lowest plasmon is taken as the first energy at which ε₁ rises through zero with an ε₂ under 2, or under 5 if that zero is sharp. The strongest peak of energy loss can lie far higher. Over 8 eV ε₁ often grazes zero, so the plasmon can be many eV wide, and another zero could have counted. Its energy hasn't been tested against measurement.", "The remaining notes are on the crystal's structure and ground state.", "r²SCAN puts the magnetic metals Cr, Fe and Co too low in energy beside many of their compounds, so one that has been made can seem unstable, most of all where that element is among its competing phases.", "r²SCAN can give a metal moments that are too large, or that the real one lacks, and can choose the wrong order."], "structure": {"cell": {"a": 4.576, "c": 3.565}, "sites": [["Sc", "2e", 0, 0.5, 0.5], ["Co", "1a", 0, 0, 0], ["Pd", "1c", 0.5, 0.5, 0], ["C", "1b", 0, 0, 0.5]], "relaxed_in": "r²SCAN", "starting_structure": "a calculated one from the Alexandria database"}, "values": {"unscreened_plasma_energy_of_free_electrons_eV": 3.74, "least_unscreened_plasma_energy_over_polarisations_eV": 3.49, "polarisation_of_plasmon_and_onset": "along c", "lowest_plasmon_eV": 8.89, "interband_onset_eV": null, "reflectance_percent": {"450 nm": 43, "550 nm": 45, "633 nm": 45, "650 nm": 45}, "permittivity_at_633_nm": {"ε1": 0.98, "ε2": 13}, "dip_in_reflectance": {"wavelength_nm": 390, "reflectance_percent": 35}, "interband_ε2": {"0.5 eV": 45, "0.75 eV": 35, "1 eV": 29, "1.25 eV": 21, "1.5 eV": 14, "2 eV": 13, "3 eV": 8.2, "5 eV": 8.7}, "colour_CIELAB": {"L*": 73, "a*": -2, "b*": 2, "C*": 3}, "sunlight_absorbed_by_an_opaque_piece_percent": 47, "daylight_through_a_10_nm_film_percent": 32, "width_of_hyperbolic_range_eV": 0.0, "absorption_of_a_small_sphere_in_water_um2_per_um3": {"400 to 700 nm": 20, "700 to 1350 nm": 8.1}, "mean_interband_ε2_from_800_to_2500_nm": 28}, "ground_state": {"method": "r²SCAN", "program": "dft", "energy_above_hull_meV_per_atom": 26, "magnetic_order": "antiferromagnetic"}, "notes_on_the_results": {"notes": ["The free electrons' plasma energy is 3.74 eV (3.5 across c and 4.2 along c). The plasmon is given for light polarised along c, where the crystal conducts best. That polarisation's ε₁ first rises through zero at 1.63 eV, but with an ε₂ of 17 that is too damped to count as a plasmon. The lowest zero that is sharp, or has little loss, is the plasmon at 8.89 eV.", "Up to 8 eV, the mean ε₂ of the transitions between bands has a local peak of 11 at 3.8 eV. For light polarised along c, the ε₂ of the transitions between bands is already over 1 at 0.3 eV, the lowest energy that is looked at, so no onset is given. A clear window, in which it stays under 1 just above the plasmon, is looked for only where the plasmon lies under 5 eV.", "At 633 nm, by axis, ε is 1.0 + 10i across c and 0.89 + 20i along c. Depending on the polarisation, it reflects 40% across c and 53% along c, a contrast of 12 points by the unrounded values.", "The absorption of a small sphere of it in water has no strong, clear peak between 0.5 and 5 eV, but rises to 47 μm² per μm³ by 5 eV. The sphere's plasmon needs ε₁ near −3.5 and a small ε₂.", "From 4.21 eV to 5.39 eV, ε₁ is negative for one polarisation and positive for another, and that is the widest of several such stretches. But to count as hyperbolic it has to be larger in size than ε₂ in both, and no such range is 0.05 eV wide. Within that stretch it comes nearest at 4.88 eV, where ε is 2.9 + 7.5i across c and −3.5 + 9.3i along c."]}, "run_times": {"this_property": ["r²SCAN single point with independent-particle optics (10 atoms, 576 k-points, 149 bands, k·p interpolation between the k-points, spin-polarised): 3.6 min on 4 vCPUs (AMD EPYC)."]}}